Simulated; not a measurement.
{"material": "Hf0.5Zr0.5O2 with Gd on 6.25% of the cation sites and compensating vacancies on 1.56% of the O sites, as a (111) film at 0% biaxial strain", "series": ["Hf0.5Zr0.5O2 with 2 X on cation sites and 1 anion vacancy, in a cell of 32 formula units, as a (111) film at 0% strain: the element X changes", "Fluorite oxides with 2 Gd on cation sites and 1 anion vacancy, in a cell of 32 formula units, as a (111) film at 0% strain: the host changes", "Hf0.5Zr0.5O2 with 2n Gd on cation sites and n anion vacancies, in a cell of 32 formula units, as a (111) film at 0% strain: the number n changes", "Hf0.5Zr0.5O2 with 2 Gd on cation sites and 1 anion vacancy, in a cell of 32 formula units, as a (111) film: the strain changes"], "method": "Plane-wave PAW DFT in our DFT code, with static nuclei, in a neutral periodic cell of 32 formula units, Hf15Zr15Gd2O63. Structures were searched with the learned potential PET-MAD, which also proposed the steps, and relaxed on r²SCAN+rVV10's forces at the k-point (¼, ¼, ¼). Values in r²SCAN, PBEsol and LDA are each relaxed again in that functional, on its own lattice, and HSE06's are single points on the r²SCAN+rVV10 structures. Energies, gaps and charges are taken on four k-points that include Γ, after a search for lower electronic states, which also tries spin in the main method, and in the others if the gap is narrow. A gap is between the last filled and the first empty level there, a defect's included. The smooth cutoff is centred at 570 eV, or 510 eV in HSE06. The film is a bulk cell with no surfaces, whose plane is held at this strain from the same composition's stress-free polar phase (positive is tensile). It can stretch and shear out of that plane. The polar phase's long axis is a, its polar and spacer layers alternate along b, and its polar axis is c. Space groups are those of the pure oxides. Each phase was tested for a plateau by relaxing its atoms further, towards 0.001 eV/Å, and then its cell if they moved, and any fall of over 0.5 meV per formula unit was kept. The cations are in one fixed quasi-random arrangement. The 4f shell of Gd is held in the core. Coordinations are Hoppe's effective ones, with their weighted bond lengths. PET-MAD tried each compensating vacancy or guest anion on each site in turn, separately in each stress-free phase. The search for the tetragonal phase leans against forms in which Hf and Zr lose their eighth bond, and of two searches for a sevenfold phase, one that keeps it whole is preferred to one that half collapses. Each rival phase is clamped to the same plane, in the lowest of the orientations that fit it best. The polar phase has the film's named orientation, and is listed again in its own lowest one, which is the fair match for its rivals. Lattices are in the first one's axes. The orientations that are tried follow the pure phase's shape and symmetry, so with dopants or vacancies an untried one can lie lower. Only a second search, over more orientations, found the monoclinic phase. The first search's cell relaxed to a structure nearer to the polar phase, and ended 68.5 meV per formula unit lower in r²SCAN+rVV10. The other methods keep the main one's orientations, which needn't be their lowest, as the functionals differ in how far they favour a denser one. A phase that wasn't found may last in an orientation that fits less well. Two cells' levels are lined up by the mean electrostatic potential at their O atoms. There is no vibrational, surface or interface energy.", "known_errors": ["The checks against measurements give mean differences, for r²SCAN+rVV10 unless another method is named. Our marks were set beforehand. A value's is in brackets, and changes between compositions or stresses have to be within 50% of their size, with 80% going the right way.", "The polar phase's lattice constants, against measured ones of HfO2 with Ce, Y or Zr and of ZrO2: 0.6% off on 16 values (mark 1%). This met our marks.", "The HSE06 gap, against a film of Hf0.5Zr0.5O2: 6% too high on 1 value (mark 10%). This met our marks.", "The tetragonal phase's energy over the monoclinic's at 0 K, against the heats of that change in hot HfO2 and ZrO2: 28% too high on 2 values (mark 30%); the change is 98% off. This missed our marks.", "Whether the dopants with which one lab found a high remanent polarisation (Y, La, Sr, Ba, Nd, Sm and Er) favour polar over monoclinic HfO2, at 6.25%, more than those with a low one (Al, Ga, In, Mg, Co and Ni): 42 of 42 pairs go the right way. This met our marks. The order within either group wasn't tested.", "Which way HfO2's phases move with more Y, Sr, Ba, Mg or Ce, against experiment: 5 of 6 go the right way. This met our marks. The wrong one is Mg's.", "Other dopants weren't checked, nor the effects of vacancies or strain.", "VASP's r²SCAN+rVV10 differs by 6% on 23 energies (of 36 meV per formula unit on average).", "In undoped crystals, on 33 energies (of 47 meV per formula unit on average), the differences from the RPA are 6% for r²SCAN+rVV10, 33% for r²SCAN, 13% for PBEsol, 35% for LDA and 50% for HSE06.", "A doped cell's stress-free phases are searched twice, the second time harder. So a lower form may remain.", "Another quasi-random arrangement of the dopants changed 84 energies between phases by 24% on average, and 28 meV per formula unit at most."], "doubts": ["Some of these results are doubtful; see the notes after them."], "energy_over_the_polar_phase_meV_per_formula_unit": {"monoclinic (P2₁/c)": {"r²SCAN+rVV10": 79.2, "r²SCAN": 77.7, "PBEsol": 70.4, "LDA": 75.9, "HSE06": 88.1, "methods_agree_on_the_sign": "yes"}, "antipolar orthorhombic (Pbca)": {"r²SCAN+rVV10": -12.4, "r²SCAN": -8.8, "PBEsol": -9.6, "LDA": -11.6, "HSE06": -6.0, "methods_agree_on_the_sign": "yes"}, "tetragonal (P4₂/nmc)": {"methods_agree_on_the_sign": "yes"}, "best-oriented polar": {"r²SCAN+rVV10": 0.0, "r²SCAN": 0.0, "PBEsol": 0.0, "LDA": 0.0, "HSE06": 0.0, "methods_agree_on_the_sign": "too close to tell"}}, "lowest_of_these": {"r²SCAN+rVV10": "antipolar", "r²SCAN": "antipolar", "PBEsol": "antipolar", "LDA": "antipolar", "HSE06": "antipolar"}, "changes": {"from": "Hf0.5Zr0.5O2 with Gd on 6.25% of the cation sites and compensating vacancies on 1.56% of the O sites, stress-free", "the monoclinic (P2₁/c) phase's energy over that of the polar phase in the film's named orientation, in meV per formula unit": {"r²SCAN+rVV10": 104.0, "r²SCAN": 120.7, "PBEsol": 113.9, "LDA": 105.5, "HSE06": 144.1, "methods_agree_on_the_sign": "yes"}, "the antipolar orthorhombic (Pbca) phase's energy over that of the polar phase in the film's named orientation, in meV per formula unit": {"r²SCAN+rVV10": -0.1, "r²SCAN": -0.1, "PBEsol": 0.0, "LDA": -0.1, "HSE06": 0.0, "methods_agree_on_the_sign": "too close to tell"}, "the tetragonal (P4₂/nmc) phase's energy over that of the polar phase in the film's named orientation, in meV per formula unit": {"r²SCAN+rVV10": 0.9, "PBEsol": 0.5, "HSE06": -0.9, "methods_agree_on_the_sign": "too close to tell", "note": "The other case's record lists a doubt on this."}, "the polar phase's gap, in eV": {"r²SCAN+rVV10": 0.0, "r²SCAN": 0.0, "PBEsol": 0.0, "LDA": 0.0, "HSE06": 0.0, "methods_agree_on_the_sign": "too close to tell"}, "the polar phase's last filled and first empty levels, in eV": {"HSE06": [0.01, 0.0]}}, "phases": {"polar orthorhombic (Pca2₁)": {"search": "PET-MAD relaxed 17 starts, of which 17 kept this phase, and r²SCAN+rVV10 refined 1.", "r²SCAN+rVV10": {"a_b_c_A": [5.263, 5.061, 5.1], "angles_deg": [89.9, 90.0, 90.0], "volume_per_cation_site_A3": 33.96, "by_element": {"Gd": {"coordination": 6.4, "bond_A": 2.294, "bader_charge_e": 2.2}, "Hf": {"coordination": 6.7, "bond_A": 2.132, "bader_charge_e": 2.73}, "Zr": {"coordination": 6.6, "bond_A": 2.142, "bader_charge_e": 2.69}, "O": {"coordination": 3.4, "bond_A": 2.141, "bader_charge_e": -1.36}}, "mean_anion_shifts_from_fluorite_A": {"tetragonal_along_a": 0.345, "polar_along_c": 0.273, "antipolar_along_c": 0.269}, "mean_stress_in_the_plane_GPa": 0.2, "rms_shift_from_the_pure_phase_A": 0.1}, "r²SCAN": {"a_b_c_A": [5.278, 5.074, 5.116], "angles_deg": [89.9, 90.0, 90.0]}, "PBEsol": {"a_b_c_A": [5.253, 5.056, 5.094], "angles_deg": [89.9, 90.0, 90.0]}, "LDA": {"a_b_c_A": [5.207, 5.018, 5.052], "angles_deg": [89.9, 90.0, 90.0]}, "gap_eV": {"r²SCAN+rVV10": 3.77, "r²SCAN": 3.84, "PBEsol": 3.37, "LDA": 3.33, "HSE06": 4.87}, "lowest_sites_found": [{"what": "anion vacancy", "bonded_sites": ["Gd", "Hf", "Zr"], "nearest_dopant_A": 2.0}]}, "monoclinic (P2₁/c)": {"search": "PET-MAD relaxed 30 starts, of which 23 kept this phase, and r²SCAN+rVV10 refined 7.", "r²SCAN+rVV10": {"a_b_c_A": [5.081, 5.283, 4.952], "angles_deg": [89.0, 93.8, 89.6], "volume_per_cation_site_A3": 33.16, "by_element": {"Gd": {"coordination": 6.7, "bond_A": 2.281, "bader_charge_e": 2.19}, "Hf": {"coordination": 6.5, "bond_A": 2.111, "bader_charge_e": 2.71}, "Zr": {"coordination": 6.5, "bond_A": 2.125, "bader_charge_e": 2.67}, "O": {"coordination": 3.3, "bond_A": 2.12, "bader_charge_e": -1.35}}, "mean_stress_in_the_plane_GPa": -8.6}, "r²SCAN": {"a_b_c_A": [5.103, 5.295, 4.963], "angles_deg": [89.1, 93.8, 89.5]}, "PBEsol": {"a_b_c_A": [5.076, 5.28, 4.939], "angles_deg": [89.0, 93.9, 89.5]}, "LDA": {"a_b_c_A": [5.024, 5.242, 4.902], "angles_deg": [89.0, 93.9, 89.6]}, "gap_eV": {"r²SCAN+rVV10": 3.88, "r²SCAN": 3.99, "PBEsol": 3.51, "LDA": 3.44, "HSE06": 5.02}, "last_filled_and_first_empty_levels'_shifts_from_the_polar_phase_eV": {"HSE06": [-0.11, 0.04]}, "lowest_sites_found": [{"what": "anion vacancy", "bonded_sites": ["Hf", "Hf", "Zr"], "nearest_dopant_A": 3.4}]}, "antipolar orthorhombic (Pbca)": {"search": "PET-MAD relaxed 21 starts, of which 21 kept this phase, and r²SCAN+rVV10 refined 2.", "r²SCAN+rVV10": {"a_b_c_A": [5.258, 5.037, 5.097], "angles_deg": [90.2, 90.1, 90.4], "volume_per_cation_site_A3": 33.74, "by_element": {"Gd": {"coordination": 6.4, "bond_A": 2.292, "bader_charge_e": 2.19}, "Hf": {"coordination": 6.8, "bond_A": 2.134, "bader_charge_e": 2.73}, "Zr": {"coordination": 6.7, "bond_A": 2.146, "bader_charge_e": 2.69}, "O": {"coordination": 3.4, "bond_A": 2.144, "bader_charge_e": -1.36}}, "mean_stress_in_the_plane_GPa": 0.3}, "r²SCAN": {"a_b_c_A": [5.269, 5.051, 5.112], "angles_deg": [90.2, 90.1, 90.4]}, "PBEsol": {"a_b_c_A": [5.25, 5.032, 5.09], "angles_deg": [90.2, 90.1, 90.3]}, "LDA": {"a_b_c_A": [5.207, 4.993, 5.047], "angles_deg": [90.2, 90.0, 90.3]}, "gap_eV": {"r²SCAN+rVV10": 3.94, "r²SCAN": 4.02, "PBEsol": 3.53, "LDA": 3.48, "HSE06": 5.04}, "last_filled_and_first_empty_levels'_shifts_from_the_polar_phase_eV": {"HSE06": [-0.09, 0.08]}, "lowest_sites_found": [{"what": "anion vacancy", "bonded_sites": ["Gd", "Hf", "Zr"], "nearest_dopant_A": 2.0}]}, "tetragonal (P4₂/nmc)": {"search": "PET-MAD relaxed 27 starts, of which 27 kept this phase, and r²SCAN+rVV10 refined 4.", "r²SCAN+rVV10": {"a_b_c_A": [5.125, 5.106, 5.162], "angles_deg": [88.7, 90.9, 91.1], "volume_per_cation_site_A3": 33.75, "by_element": {"Gd": {"coordination": 7.8, "bond_A": 2.361, "bader_charge_e": 2.23}, "Hf": {"coordination": 6.5, "bond_A": 2.126, "bader_charge_e": 2.73}, "Zr": {"coordination": 6.9, "bond_A": 2.16, "bader_charge_e": 2.7}, "O": {"coordination": 3.4, "bond_A": 2.154, "bader_charge_e": -1.36}}, "mean_stress_in_the_plane_GPa": 0.6, "rms_shift_from_the_pure_phase_A": 0.25, "share_of_Hf_and_Zr_with_eight_bonds_of_those_that_vacancies_allow": 0.46}, "r²SCAN": {"a_b_c_A": [5.135, 5.118, 5.182], "angles_deg": [88.7, 90.9, 91.2]}, "PBEsol": {"a_b_c_A": [5.115, 5.098, 5.15], "angles_deg": [88.8, 90.9, 91.1]}, "LDA": {"a_b_c_A": [5.076, 5.056, 5.099], "angles_deg": [88.9, 90.9, 91.1]}, "gap_eV": {"r²SCAN+rVV10": 4.37, "r²SCAN": 4.39, "PBEsol": 3.87, "LDA": 3.89, "HSE06": 5.52}, "last_filled_and_first_empty_levels'_shifts_from_the_polar_phase_eV": {"HSE06": [0.04, 0.69]}, "lowest_sites_found": [{"what": "anion vacancy", "bonded_sites": ["Hf", "Hf", "Hf", "Zr"], "nearest_dopant_A": 4.4}]}, "best-oriented polar": {"search": "PET-MAD relaxed 21 starts, of which 21 kept this phase, and r²SCAN+rVV10 refined 2.", "r²SCAN+rVV10": {"a_b_c_A": [5.263, 5.061, 5.1], "angles_deg": [89.9, 90.0, 90.0], "volume_per_cation_site_A3": 33.96, "by_element": {"Gd": {"coordination": 6.4, "bond_A": 2.294, "bader_charge_e": 2.2}, "Hf": {"coordination": 6.7, "bond_A": 2.132, "bader_charge_e": 2.73}, "Zr": {"coordination": 6.6, "bond_A": 2.142, "bader_charge_e": 2.69}, "O": {"coordination": 3.4, "bond_A": 2.141, "bader_charge_e": -1.36}}, "mean_stress_in_the_plane_GPa": 0.2}, "r²SCAN": {"a_b_c_A": [5.278, 5.074, 5.116], "angles_deg": [89.9, 90.0, 90.0]}, "PBEsol": {"a_b_c_A": [5.253, 5.056, 5.094], "angles_deg": [89.9, 90.0, 90.0]}, "LDA": {"a_b_c_A": [5.207, 5.018, 5.052], "angles_deg": [89.9, 90.0, 90.0]}, "gap_eV": {"r²SCAN+rVV10": 3.77, "r²SCAN": 3.84, "PBEsol": 3.37, "LDA": 3.33, "HSE06": 4.87}, "last_filled_and_first_empty_levels'_shifts_from_the_polar_phase_eV": {"HSE06": [0.0, 0.0]}}, "non-polar orthorhombic (Pbcn)": {"not_found": "It wasn't found without stress, so it wasn't tried as a film."}}, "r²SCAN+rVV10_structure_of_the_polar_phase": {"cell_A": [[10.525, 0.006, 0.012], [-0.012, 10.122, 0.012], [-0.012, 0.006, 10.201]], "fractional_positions": {"Gd": "0.0104 0.0041 0.0032; 0.2379 0.5088 0.2559", "Hf": "0.0154 0.0098 0.4990; 0.9806 0.2417 0.7503; 0.0154 0.5097 0.5035; 0.9853 0.7411 0.2505; 0.2642 0.2406 0.5033; 0.2659 0.7444 0.5017; 0.5018 0.2369 0.2593; 0.4855 0.2416 0.7516; 0.5142 0.5102 0.9961; 0.5132 0.5122 0.4962; 0.4847 0.7447 0.2485; 0.7335 0.0090 0.7516; 0.7642 0.2438 0.0003; 0.7670 0.2420 0.5027; 0.7666 0.7381 0.9961", "Zr": "0.9821 0.2452 0.2522; 0.0137 0.5095 0.9998; 0.9826 0.7398 0.7487; 0.2354 0.0124 0.2545; 0.2325 0.0056 0.7444; 0.2601 0.2326 0.9820; 0.2341 0.5083 0.7494; 0.2655 0.7418 0.9980; 0.5160 0.0079 0.0026; 0.5163 0.0066 0.5027; 0.4849 0.7412 0.7494; 0.7405 0.0073 0.2498; 0.7325 0.5121 0.2497; 0.7318 0.5075 0.7473; 0.7662 0.7435 0.4998", "O": "0.1437 0.1547 0.1296; 0.1166 0.1487 0.3771; 0.1306 0.1453 0.6226; 0.1207 0.1501 0.8662; 0.0624 0.4077 0.1778; 0.1750 0.4066 0.4474; 0.0621 0.4126 0.6881; 0.1883 0.4131 0.9423; 0.1269 0.6567 0.1225; 0.1153 0.6481 0.3793; 0.1348 0.6441 0.6245; 0.1160 0.6398 0.8726; 0.0711 0.9132 0.2024; 0.1877 0.9171 0.4395; 0.0642 0.9097 0.6778; 0.1901 0.9050 0.9195; 0.3863 0.1411 0.1265; 0.3715 0.1123 0.3758; 0.3852 0.1096 0.6245; 0.3682 0.1002 0.8724; 0.4150 0.3559 0.4041; 0.3149 0.3369 0.6815; 0.4284 0.3431 0.9267; 0.3886 0.6128 0.1215; 0.3728 0.6205 0.3806; 0.3822 0.6041 0.6250; 0.3670 0.6064 0.8736; 0.3233 0.8524 0.1728; 0.4325 0.8475 0.4255; 0.3195 0.8401 0.6762; 0.4383 0.8399 0.9287; 0.6376 0.1445 0.1287; 0.6213 0.1436 0.3811; 0.6353 0.1455 0.6294; 0.6126 0.1446 0.8789; 0.5488 0.4091 0.1739; 0.6721 0.4037 0.4239; 0.5626 0.4069 0.6720; 0.6779 0.4079 0.9267; 0.6332 0.6446 0.1244; 0.6154 0.6458 0.3740; 0.6310 0.6424 0.6223; 0.6171 0.6444 0.8738; 0.5684 0.9141 0.1827; 0.6841 0.9096 0.4293; 0.5668 0.9104 0.6804; 0.6839 0.9114 0.9315; 0.8786 0.1177 0.1325; 0.8669 0.1069 0.3800; 0.8835 0.1055 0.6255; 0.8576 0.1139 0.8712; 0.8093 0.3469 0.1778; 0.9265 0.3452 0.4308; 0.8152 0.3409 0.6776; 0.9332 0.3385 0.9309; 0.8813 0.6081 0.1242; 0.8657 0.6066 0.3737; 0.8817 0.6056 0.6240; 0.8629 0.5974 0.8736; 0.8229 0.8449 0.1712; 0.9330 0.8414 0.4300; 0.8138 0.8411 0.6790; 0.9279 0.8253 0.9219"}}, "notes_on_the_results": {"doubts": ["The cell that is listed as tetragonal is so only on average. It has distorted with the cell's own period, and only 46% of the Hf and Zr that could have eight bonds keep them. An undistorted tetragonal phase would lie higher."]}, "run_times": ["one phase's search with PET-MAD, and its r²SCAN+rVV10 relaxations in our DFT code, 3 runs (95 atoms): 1,037 to 1,419 s each on 4 vCPUs (AMD EPYC).", "one phase's search with PET-MAD, and its r²SCAN+rVV10 relaxations in our DFT code, 7 runs (95 atoms): 815 to 3,901 s each on 8 vCPUs (AMD EPYC).", "tighter r²SCAN+rVV10 relaxations of the phases in our DFT code, 6 runs (95 atoms): 62 to 178 s each on 8 vCPUs (AMD EPYC, Intel Xeon).", "one phase's r²SCAN+rVV10 relaxations in our DFT code as a clamped film, with starts and steps from PET-MAD, 6 runs (95 atoms): 199 to 1,231 s each on 8 vCPUs (AMD EPYC, Intel Xeon).", "r²SCAN+rVV10 single points in our DFT code, with a search for lower electronic states and Bader charges (95 atoms): 1,857 s on 8 vCPUs (Intel Xeon).", "the phases, bands and saddle relaxed again in r²SCAN, in our DFT code, with steps from PET-MAD, 2 runs (95 atoms): 126 to 2,425 s each on 8 vCPUs (AMD EPYC).", "tighter r²SCAN relaxations of the phases in our DFT code, 2 runs (95 atoms): 93 to 392 s each on 8 vCPUs (AMD EPYC, Intel Xeon).", "r²SCAN single points in our DFT code, with a search for lower electronic states (95 atoms): 608 s on 8 vCPUs (AMD EPYC).", "the phases, bands and saddle relaxed again in PBEsol, in our DFT code, with steps from PET-MAD, 2 runs (95 atoms): 111 to 2,199 s each on 8 vCPUs (Intel Xeon).", "tighter PBEsol relaxations of the phases in our DFT code, 2 runs (95 atoms): 48 to 322 s each on 8 vCPUs (Intel Xeon).", "PBEsol single points in our DFT code, with a search for lower electronic states (95 atoms): 408 s on 8 vCPUs (AMD EPYC).", "the phases, bands and saddle relaxed again in LDA, in our DFT code, with steps from PET-MAD, 2 runs (95 atoms): 99 to 2,583 s each on 8 vCPUs (AMD EPYC, Intel Xeon).", "tighter LDA relaxations of the phases in our DFT code, 2 runs (95 atoms): 56 to 160 s each on 8 vCPUs (AMD EPYC).", "LDA single points in our DFT code, with a search for lower electronic states (95 atoms): 342 s on 8 vCPUs (AMD EPYC).", "HSE06 single points in our DFT code, with a search for lower electronic states (95 atoms): 2,874 s on 16 vCPUs (Intel Xeon).", "HSE06 single points in our DFT code, with a search for lower electronic states (95 atoms): 83 s on one H100."]}